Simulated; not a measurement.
{"formula": "Ti6ZnAl3", "space_group": "P2_1/m", "property": "magnetic ground state among collinear orders", "method": {"name": "r²SCAN", "program": "dft", "known_error": "On metals with no moment on V to Ni or in an f shell in our tests, it told rightly whether a magnet has a net moment or is an antiferromagnet in 4 of 7, gave moments to 7 of 18 that have no magnetic order, and made weak magnets' moments several times too large. Its competing phases and elements may have used any of our builds. Put on one zero, their energies agreed within 0.13 meV per atom in nine of ten, but about one magnetic run in fifty ended in another state."}, "notes": ["The moments are spins alone, and a site's is that within a sphere whose radius is about 0.4 of its atom's shortest bond.", "A label such as Ti1 counts that element's sites, in the structure's order.", "r²SCAN can give a metal moments that are too large, or that the real one lacks, and can choose the wrong order."], "caution": "Some of these results are doubtful; see the notes after them.", "structure": {"cell": {"a": 7.668, "b": 4.593, "c": 9.875, "beta": 110.49}, "sites": [["Ti", "2e", 0.0008, 0.25, 0.1676], ["Ti", "2e", 0.0049, 0.25, 0.6548], ["Ti", "2e", 0.2061, 0.25, 0.9628], ["Ti", "2e", 0.4076, 0.25, 0.769], ["Ti", "2e", 0.6071, 0.25, 0.566], ["Ti", "2e", 0.7935, 0.25, 0.3615], ["Zn", "2e", 0.5973, 0.25, 0.0648], ["Al", "2e", 0.2026, 0.25, 0.4675], ["Al", "2e", 0.3941, 0.25, 0.2658], ["Al", "2e", 0.806, 0.25, 0.8636]], "relaxed_in": "r²SCAN", "starting_structure": "a calculated one from the Alexandria database"}, "values": {"magnetic_order": "antiferromagnetic", "kind_of_order_is_decided_in_this_method": true, "net_moment_μB_per_formula_unit": 0.0, "site_moments_μB": {"Ti1": [0.39, -0.39], "Ti2": [0.83, -0.83], "Ti3": [0.74, -0.74], "Ti4": [0.66, -0.66], "Ti5": [0.65, -0.65], "Ti6": [0.3, -0.3]}, "list_of_orders": [{"order": "the ground state's order (spins opposed in 2/3 of the Ti2–Ti6 pairs at 2.81 Å, all of the Ti2–Ti5 pairs at 2.84 Å, none of the Ti5–Ti5 pairs at 2.88 Å and all of the Ti1–Ti3 pairs at 2.97 Å)", "energy_meV_per_magnetic_atom": -15.5}, {"order": "spins opposed in 2/3 of the Ti2–Ti6 pairs at 2.81 Å, all of the Ti2–Ti5 pairs at 2.84 Å, none of the Ti5–Ti5 pairs at 2.88 Å and none of the Ti1–Ti3 pairs at 2.97 Å", "energy_meV_per_magnetic_atom": -11.0}, {"order": "spins opposed in all of the Ti2–Ti6 pairs at 2.81 Å, none of the Ti2–Ti5 pairs at 2.84 Å, none of the Ti5–Ti5 pairs at 2.88 Å and all of the Ti1–Ti3 pairs at 2.97 Å", "energy_meV_per_magnetic_atom": -8.1}, {"order": "spins opposed in all of the Ti2–Ti6 pairs at 2.81 Å, none of the Ti2–Ti5 pairs at 2.84 Å, none of the Ti5–Ti5 pairs at 2.88 Å and none of the Ti1–Ti3 pairs at 2.97 Å", "energy_meV_per_magnetic_atom": 0}]}, "ground_state": {"method": "r²SCAN", "program": "dft", "energy_above_hull_meV_per_atom": 28}, "notes_on_the_results": {"notes": ["By their coarse meshes of k-points, the list's energies can be several meV off.", "Spins are opposed in all of the Ti2–Ti5 pairs at 2.86 Å and in all of the Ti2–Ti3 pairs at 2.89 Å.", "This is the lowest state found from 50 collinear starts. The list's distances and energies, per magnetic atom, are from rougher runs with fewer k-points, on the structure relaxed from parallel spins. With the two compared states relaxed and with the full k-points, this state lies 21 meV per magnetic atom below the state that parallel spins led to. Some spins of a parallel start turned over by themselves, so there is no relaxed parallel state to compare with. The list leaves out further states, from −2.8 up. The atoms that count as magnetic here are 2/3 of the Ti."]}}